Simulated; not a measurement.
{"formula": "Fe15Ir", "space_group": "Pm-3m", "property": "phonon-limited electrical resistivity", "method": {"name": "Harmonic phonons and their coupling to each spin's electrons by linear response in PBEsol, without spin–orbit coupling, and then the Boltzmann equation with the spins held in the ground state's order, whose result our own script scales to the converged plasma energies", "program": "dft", "known_error": "It leaves out magnons and disorder of the spins, and in our tests it gave 0.24 to 0.79 times the measured resistivities of seven magnets that are ordered at 300 K, and Fe's current a polarisation of 21%, against 77% measured in a film (arXiv:2412.20531)."}, "notes": ["Its metals are perfectly ordered here, and a real alloy of them may not be. The resistivity is the ordered model's. Scattering by disorder is left out, and can far outweigh the phonons', so the disordered alloy's may be many times higher.", "The mesh of phonons stands for a supercell 11 Å wide.", "The current is shared between the spins by Ziman's formula, as if only phonons scattered, and no collision flipped a spin.", "Magnons and disorder of the spins are left out. They add to the resistivity and mix the two spins' currents, the more so the nearer the ordering temperature is, which isn't calculated here. Spin–orbit coupling, which mixes the spins, is left out too, and may matter with Ir.", "A magnet's phonons are interpolated plainly, with no correction from the mesh for the Fermi surface, which can put λ a fifth or more off.", "These numbers are for spins that are held in order, which can itself make directions differ. If the real crystal orders only below 300 K, or not at all, then at 300 K its current isn't polarised, and any disordered moments may scatter more than the phonons do.", "It's in PBEsol since we don't run r²SCAN's linear response on magnets.", "The remaining notes are on the crystal's structure and ground state.", "r²SCAN can give a metal moments that are too large, or that the real one lacks, and can choose the wrong order."], "caution": "Some of these results are doubtful; see the notes after them.", "structure": {"cell": {"a": 5.762}, "sites": [["Fe", "1a", 0, 0, 0], ["Fe", "3c", 0, 0.5, 0.5], ["Fe", "3d", 0.5, 0, 0], ["Fe", "8g", 0.2468, 0.2468, 0.2468], ["Ir", "1b", 0.5, 0.5, 0.5]], "relaxed_in": "r²SCAN", "starting_structure": "a calculated one, made by putting other elements into a structure from the Materials Project or the Crystallography Open Database and relaxing it with the learned potential PET-OMat"}, "values": {"resistivity_300K_microohm_cm": 15, "current_weighted_mean_free_path_300K_nm": 8.0, "currents_spin_polarisation_towards_the_majority_percent": -15, "carriers_by_spin": {"majority": {"plasma_energy_eV": 3.0, "states_at_fermi_level_per_eV_per_atom": 0.65, "electron_phonon_coupling_lambda": 0.27, "transport_electron_phonon_coupling": 0.29}, "minority": {"plasma_energy_eV": 3.3, "states_at_fermi_level_per_eV_per_atom": 0.25, "electron_phonon_coupling_lambda": 0.25, "transport_electron_phonon_coupling": 0.27}}}, "ground_state": {"method": "r²SCAN", "program": "dft", "energy_above_hull_meV_per_atom": 0, "magnetic_order": "ferromagnetic"}, "notes_on_the_results": {"notes": ["The values aren't for the structure given, but for the one to which it relaxes again in PBEsol, where its volume is 6.4% smaller. The moments within its atoms' spheres are 20% below the ground state's, and its net moment is 34.04 μB per formula unit, against the ground state's 40.90.", "Any mean free path isn't scaled to the converged plasma energies, and its convergence wasn't checked. With an eighth of the points on the mesh for the Fermi surface, the resistivity differs by 4%. For a spin that carries much of the current, the density of states on the mesh for the Fermi surface is 3% above the converged one, so λ is probably about as much too high. The phonons' own mesh wasn't refined."]}, "run_times": {"this_property": ["PBEsol single point, 2 runs (16 atoms, spin-polarised): 11 s (54 k-points) and 56 s (500 k-points) on 4 vCPUs (Intel Xeon).", "PBEsol relaxation (16 atoms, 256 k-points, spin-polarised, 7 steps): 11 s on 16 vCPUs (Intel Xeon).", "PBEsol DFPT electron–phonon coupling with its ground state and Boltzmann resistivity (16 atoms, 6×6×6 k-mesh, 2×2×2 q-mesh, 16×16×16 fine k- and q-mesh, spin-polarised): 77 min on 60 vCPUs (Intel Xeon).", "Together these used 77 vCPU-hours."]}}